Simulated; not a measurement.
{"formula": "LuNiSi3", "space_group": "Cmmm", "property": "relaxed structure and ground state", "method": {"name": "LAK", "program": "VASP 6.6.1", "in_general": "The crystal is relaxed with density functional theory in VASP, a plane-wave PAW code, using LAK, a meta-GGA functional, with spin. DFT starts from a learned potential's guess (PET-MAD or PET-OMat) where that lies near the starting structure, and from the starting structure too where the guess goes far. A few collinear magnetic orders are tried wherever a moment survives, and the relaxation keeps the starting symmetry unless such an order lowers it. All this is at 0 K, for perfectly ordered crystals, without zero-point energy, spin–orbit coupling, a Hubbard U or long-range dispersion forces. VASP gives the energies, forces and stresses, and our own optimiser moves the atoms and the cell, with the stress corrected for the finite cutoff."}, "structure": {"cell": {"a": 3.894, "b": 20.876, "c": 3.903}, "sites": [["Lu", "4i", 0, 0.1693, 0], ["Ni", "4j", 0, 0.3887, 0.5], ["Si", "4i", 0, 0.4438, 0], ["Si", "4j", 0, 0.0563, 0.5], ["Si", "4j", 0, 0.2814, 0.5]], "relaxed_in": "LAK", "starting_structure": "a calculated one, made by putting other elements into a structure from the Materials Project or the Crystallography Open Database and relaxing it with the learned potential PET-OMat", "before_relaxation": {"space_group": "Cmmm", "cell": {"a": 3.9, "b": 20.85, "c": 3.896}, "sites": [["Lu", "4i", 0, 0.1686, 0], ["Ni", "4j", 0, 0.3879, 0.5], ["Si", "4i", 0, 0.4437, 0], ["Si", "4j", 0, 0.0565, 0.5], ["Si", "4j", 0, 0.2814, 0.5]]}}, "values": {"volume_Å3_per_atom": 15.86, "density_g_per_cm3": 6.66, "formation_energy_eV_per_atom": -0.522, "band_gap_eV": 0.0, "magnetic_order": "none"}, "notes_on_the_results": {"notes": ["Relaxed LuNiSi₃: space group Cmmm, 10 atoms in the primitive cell, 15.86 Å³ per atom, 6.66 g/cm³", "Neighbours: Lu has 10 Si (4 at 2.94, 2 at 3.05 and 4 at 3.06 Å) and 4 Ni at 3.01 Å. Ni has 5 Si (1 at 2.24, 2 at 2.26 and 2 at 2.27 Å) and 4 Lu at 3.01 Å. Si1 has 2 Ni at 2.27 Å, 1 Si at 2.34 Å and 2 Lu at 3.06 Å [4 more Si at 2.76 Å]. Si2 has 2 Ni at 2.26 Å, 1 Si at 2.35 Å and 2 Lu at 3.06 Å [4 more Si at 2.76 Å]. Si3 has 1 Ni at 2.24 Å, 2 Si at 2.35 Å and 6 Lu (4 at 2.94 and 2 at 3.05 Å). The shortest Lu–Lu distance is 3.89 Å and Ni–Ni 3.89 Å.", "Formation energy: −0.522 eV per atom, from hcp Lu (space group P6_3/mmc, ferromagnetic in LAK, unlike the real metal), ferromagnetic fcc Ni (space group Fm-3m) and Si (space group Fd-3m).", "Magnetism: no moments. No lower state came from starting with parallel spins.", "Band gap (LAK): none, so it is a metal. The density of states at the Fermi level, averaged over about 0.1 eV, is 0.21 per eV per atom."]}, "run_times": {"this_calculation": ["The learned potential PET-OMat, first guess at the structure, which DFT may not use (10 atoms): 8 s on 4 vCPUs (AMD EPYC).", "VASP, LAK single point, 3 runs (10 atoms, light settings): from 3.3 min (160 k-points) to 9.0 min (160 k-points, spin-polarised) on 4 vCPUs (AMD EPYC), summing to 16 min.", "VASP, LAK single point (10 atoms, 280 k-points): 5.3 min on 16 vCPUs (AMD EPYC).", "The learned potential PET-OMat, finite-difference Hessian to precondition DFT's relaxation, 2 runs (10 atoms): 9 to 10 s each on 4 vCPUs (Intel Xeon).", "VASP, LAK relaxation, 2 runs (10 atoms, 4 steps): 7.5 min (128 k-points) and 17 min (280 k-points) on 16 vCPUs (AMD EPYC).", "VASP, LAK single point with band energies (10 atoms, 280 k-points, bands at 150 k-points): 9.1 min on 16 vCPUs (AMD EPYC).", "Together these used 12 vCPU-hours."]}}